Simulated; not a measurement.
{"formula": "Cu3P4S3Br3", "space_group": "Pnma", "property": "point defect", "of": {"defect": "P vacancy", "site": ["P", "4c", 0.3508, 0.25, 0.5622]}, "method": {"name": "HSE06 supercell at one k-point, with the atoms held where r²SCAN left them after a search in PBEsol, and corrected for its size", "program": "VASP 6.6.1, with our DFT code for the band gap and the permittivities, and pydefect 0.10.1 for the correction"}, "notes": ["The remaining notes are on the crystal's structure and ground state.", "r²SCAN binds monovalent Cu in halides too weakly against divalent Cu and the metal, by 0.3 to 0.5 eV for each Cu atom in our tests against measurement. So it makes the real CuCl, CuBr and CuI unstable, and halides with less Cu too stable.", "r²SCAN puts Cu's and Ag's filled d levels too high, so such a compound's gap is typically 0.6 to 1.1 eV too narrow, and can close."], "caution": "Some of these results are doubtful; see the notes after them.", "structure": {"cell": {"a": 18.899, "b": 9.852, "c": 6.611}, "sites": [["Cu", "4c", 0.1335, 0.25, -0.0224], ["Cu", "8d", 0.1843, 0.0172, 0.4688], ["P", "4c", 0.0232, 0.25, 0.8982], ["P", "4c", 0.3508, 0.25, 0.5622], ["P", "8d", 0.1147, 0.6345, 0.3373], ["S", "4c", 0.4415, 0.25, 0.3818], ["S", "8d", 0.0086, 0.5856, 0.2837], ["Br", "4c", 0.1566, 0.25, 0.3414], ["Br", "8d", 0.1959, 0.0488, 0.836]], "relaxed_in": "r²SCAN", "starting_structure": "a calculated one from the Materials Project"}, "values": {"host_band_gap_eV": 2.71, "stable_charges": [0, -1], "further_charges_may_be_stable": true, "transition_levels": [{"charges": "0/-1", "above_valence_band_eV": 0.72, "below_conduction_band_eV": 1.98}]}, "ground_state": {"method": "r²SCAN", "program": "our DFT code", "energy_above_hull_meV_per_atom": 14, "magnetic_order": "none"}, "notes_on_the_results": {"notes": ["Charges from +3 to −3 were calculated, in a supercell of 104 atoms whose images lie 11.9 Å apart. There, at one mean-value k-point, away from Γ, VASP relaxed 14 defect structures with PBEsol, and then, with r²SCAN, the best at each charge that the defect held. A relaxation stops, often at its first step in the second functional, once it is predicted to gain under 4 meV more in the first or 8 meV in the second, and that gain is counted. One that runs out of steps may have up to 50 meV left. The size correction (after Kumagai and Oba) uses a static permittivity of 5.8 to 7.4 by axis. Of three sites it is on the one that is lowest at a charge of +1, by 0.14 and 1.61 eV in PBEsol. Its other charges were started only there, and on another site its levels may differ.", "VASP then ran HSE06 on two of the defect's structures and on the perfect cell, with the atoms held. Those are the states that were stable in r²SCAN or might become so, and the hybrid hasn't tested any other charge. The valence-band top is the perfect cell's highest level, moved by r²SCAN's step from its k-point to the true top, and the gap of 2.7 eV is HSE06's by our DFT code.", "As the Fermi level rises through the gap, the defect's charge seems to go from 0 to −1. (0/−1) lies 0.72 eV above the valence-band top and 1.98 eV below the conduction-band bottom. No positive state was found to be stable in the gap.", "Counting from the valence-band top, the study from r²SCAN's energies, in the same gap, has (0/−1) not settled.", "At a charge of 0, with one unpaired electron and 64% of the atoms' spin on one S and one Cu, its nearest S (at first 2.09 Å away) moves about 0.5 Å outwards, and its 2 nearest P (at first 2.24 Å away) move about 0.2 Å outwards. At a charge of −1, its nearest S (at first 2.09 Å away) moves about 0.4 Å outwards, and its 2 nearest P (at first 2.24 Å away) move about 0.15 Å outwards.", "At a charge of 0 a carrier has a wide orbital, which in so small a cell gains up to 0.05 eV too much by exchange with itself, so it may be bound that much less.", "The study in r²SCAN has these doubts, which the hybrid hasn't tested. A separate search, for the crystal's doping limits, found this defect lower, with a formation energy at the valence-band top of 7.46 eV at a charge of −3, though perhaps on another site. So a stable charge or a level may be missing or wrong here.", "HSE06 often makes so wide a gap too narrow, by a few tenths of an eV or, in the widest, by over 2 eV, so levels may lie further from one edge or both than is given, and one just inside the true gap may be missed."], "on_the_method": {"known_error": "This sort of defect wasn't checked systematically, but donors' levels deeper than 0.1 eV were 0.3 eV from measured ones on average, and anion vacancies' 0.5 eV."}}, "run_times": {"this_property": ["Our DFT code, r²SCAN single point (52 atoms, 8 k-points): 27 s on 4 vCPUs (AMD EPYC).", "Our DFT code, HSE06 single point with band energies (52 atoms, 4 k-points, bands at 1 k-point): 3.5 min on 32 vCPUs (AMD EPYC).", "Our DFT code, r²SCAN single point with band energies (52 atoms, 30 k-points, bands at 4 k-points): 26 s on 16 vCPUs (AMD EPYC).", "Our DFT code, r²SCAN DFPT Γ-point phonons, permittivity and Born charges with their ground state (52 atoms, 12 k-points, further k-points of its own for the field's response): 5.8 min on 16 vCPUs (AMD EPYC).", "pydefect, finite-size charge corrections, 14 runs: 2 to 4 s each on 4 vCPUs (AMD EPYC), summing to 41 s.", "Its runs, timed or not, include those on the perfect crystal, and the semilocal search for the defect's structures."]}}